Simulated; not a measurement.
{"formula": "La2Cl5", "space_group": "P2_1/m", "property": "band gap", "method": {"name": "HSE06, without phonons or spin–orbit coupling", "program": "dft", "known_error": "We have no test on such magnets, and in our tests on 44 magnetic insulators of 3d metals HSE06 missed the measured gap by 0.7 eV on average."}, "notes": ["Whether the gap is direct is judged in the zone of the magnetic cell, which is twice as large as the crystal's primitive cell and folds its bands.", "The remaining notes are on the crystal's structure and ground state.", "r²SCAN+rVV10 can choose the wrong magnetic order, or give one to a crystal that really has none."], "caution": "The crystal's structure or ground state is in some doubt; see the notes after the results.", "structure": {"cell": {"a": 7.339, "b": 4.164, "c": 12.683, "beta": 92.62}, "sites": [["La", "2e", 0.0651, 0.25, 0.3369], ["La", "2e", 0.569, 0.25, 0.8393], ["Cl", "2e", 0.1486, 0.25, 0.5684], ["Cl", "2e", 0.3126, 0.25, 0.0128], ["Cl", "2e", 0.6795, 0.25, 0.2318], ["Cl", "2e", 0.6576, 0.25, 0.6191], ["Cl", "2e", 0.9572, 0.25, 0.8243]], "relaxed_in": "r²SCAN+rVV10", "starting_structure": "a calculated one, made by putting other elements into a structure from the Materials Project or the Crystallography Open Database and relaxing it with the learned potential PET-OMat"}, "values": {"band_gap_eV": 1.26, "gap_type": "indirect", "least_direct_gap_eV": 1.35, "sizes_of_the_largest_moments_within_atomic_spheres_μB": {"La": 0.17}}, "ground_state": {"method": "r²SCAN+rVV10", "program": "dft", "energy_above_hull_meV_per_atom": 9, "band_gap_eV": 0.87, "magnetic_order": "antiferromagnetic", "kind_of_order_is_decided_in_this_method": false}, "notes_on_the_results": {"notes": ["The remaining notes are on the crystal's structure and ground state.", "The magnetic order is undecided, since the lowest states are too close to rank with confidence.", "The gap depends on the order: in r²SCAN+rVV10 and on the same k-points, another state, with a net moment of 1.0 μB per formula unit, has a gap that is 0.20 eV narrower."]}, "run_times": {"this_property": ["HSE06 single point with band energies (28 atoms, 15 k-points, bands at 8 k-points, spin-polarised): 45 s on 32 vCPUs (AMD EPYC)."]}}